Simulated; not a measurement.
{"formula": "BeB2C2", "space_group": "Pmmn", "property": "refractive index and optical absorption", "method": {"name": "r²SCAN by independent particles, moved to HSE06's gap, without excitons, local fields, phonons or spin–orbit coupling", "program": "dft", "known_error": "In our tests on 54 crystals with direct gaps over 1.2 eV, it missed the refractive index measured below the gap by 3% on average, while Abbe numbers were about a quarter too high, and absorption near the edge was often only half the measured."}, "notes": ["The onsets share the error of HSE06's gap. In our tests on 150 semiconductors to which it gave 1 to 4 eV, HSE06 missed the measured gap by 0.3 eV on average, and was up to about 1 eV too narrow in ionic ones.", "Coordinates of k are in the reciprocal axes of the conventional cell."], "caution": "Some of these results are doubtful; see the notes after them.", "structure": {"origin_choice": 2, "cell": {"a": 5.414, "b": 6.134, "c": 4.684}, "sites": [["Be", "4e", 0.25, 0.0465, 0.182], ["B", "2a", 0.25, 0.25, 0.5204], ["B", "2b", 0.25, 0.75, 0.5021], ["B", "4f", 0.5017, 0.25, 0.007], ["C", "2a", 0.25, 0.25, 0.8547], ["C", "2b", 0.25, 0.75, 0.1671], ["C", "4f", 0.0071, 0.25, 0.3384]], "relaxed_in": "r²SCAN", "starting_structure": "a calculated one from the Materials Project"}, "values": {"refractive_index_at_long_wavelengths": 2.72, "electronic_permittivity": 7.42, "refractive_index_at_589_nm": 3.23, "refractive_index_at_589_nm_by_polarisation": {"along a": 3.56, "along b": 2.55, "along c": 3.48}, "birefringence_at_long_wavelengths": 0.448, "birefringence_at_589_nm": 1.008, "abbe_number": null, "onset_of_direct_absorption_at_1_per_μm_eV": 2.0, "onset_above_band_gap_eV": 0.91, "onset_of_direct_absorption_at_10_per_μm_eV": 2.3, "direct_absorption_at_589_nm_per_μm": 4.8, "efficiency_of_an_ideal_solar_cell_0.5_μm_thick_by_direct_absorption_percent": 10.7}, "ground_state": {"method": "r²SCAN", "program": "dft", "energy_above_hull_meV_per_atom": 12, "magnetic_order": "none"}, "notes_on_the_results": {"notes": ["Every transition is moved up by 0.70 eV, which makes the least direct gap 1.67 eV, as in HSE06. The band gap in HSE06 is 1.10 eV, and without phonons nothing is absorbed between the two.", "The transition across r²SCAN's least direct gap, at a point near k = (0.23, 0, 0.01), is forbidden or nearly so: its Kane energy 2|p|²/m is under 0.01 eV. The first transition at that point whose mean Kane energy is 1 eV or more lies 0.39 eV higher.", "Direct absorption that is under 1 per μm, but can still matter in a thick piece, begins at the least direct gap of 1.67 eV.", "Some polarisation reaches 1 per μm at 1.98 eV, and at 2.78 eV all of them do, a spread of 0.79 eV. By axis, it is first reached at 2.04 eV along a, 2.78 eV along b and 1.98 eV along c.", "Up to 9 eV, the mean ε₂, smoothed, has a peak of 9.8 at 5.0 eV.", "Light of 589 nm lies above the direct gap, so the index there is the real part of a complex one, which we haven't tested and which can change fast with the wavelength. The mean index rises by 0.0014 from 656 to 486 nm, for an Abbe number of 1560.4, which doesn't count, since the crystal absorbs at or near those wavelengths.", "Sunlight (AM1.5G) offers 44.3 mA/cm² above the band gap of 1.10 eV, of which a film 500 nm thick on a mirror, with no reflection at its front, absorbs 15.0 by direct transitions. With only the radiative loss of a perfect absorber with that gap, a film's efficiency would be 10.7%. With so indirect a gap a real film also absorbs with a phonon's help, as silicon does, and could be far more efficient.", "The remaining notes are on the crystal's structure and ground state.", "In r²SCAN, a gap as narrow as this crystal's is often half the real one, or less."]}, "run_times": {"this_property": ["HSE06 single point with band energies (20 atoms, 108 k-points, bands at 3 k-points): 19 s on 16 vCPUs (AMD EPYC).", "r²SCAN single point with independent-particle optics, 2 runs (20 atoms, 192 k-points): 10 s (1 k-point for the optics, 24 empty bands) and 3.8 min (43 empty bands) on 4 vCPUs (AMD EPYC).", "Together these used 21 vCPU-minutes."]}}